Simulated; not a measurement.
{"formula": "Cd", "space_group": "P6_3/mmc", "property": "relaxed structure and ground state", "method": {"name": "r²SCAN", "program": "dft", "in_general": "The crystal is relaxed with density functional theory in a plane-wave PAW code, using r²SCAN, a meta-GGA functional, with spin. DFT starts from a learned potential's guess (PET-MAD or PET-OMat) where that lies near the starting structure, and from the starting structure too where the guess goes far. A few collinear magnetic orders are tried wherever a moment survives, and the relaxation keeps the starting symmetry unless such an order lowers it. All this is at 0 K, for perfectly ordered crystals, without zero-point energy, spin–orbit coupling, a Hubbard U or long-range dispersion forces."}, "values": {"volume_Å3_per_atom": 22.12, "density_g_per_cm3": 8.44, "formation_energy_eV_per_atom": 0.0, "cohesive_energy_eV_per_atom": 1.07, "band_gap_eV": 0.0, "magnetic_order": "none"}, "structure": {"cell": {"a": 2.956, "c": 5.846}, "sites": [["Cd", "2c", "1/3", "2/3", 0.25]], "relaxed_in": "r²SCAN", "starting_structure": "a measured one from the Crystallography Open Database", "before_relaxation": {"space_group": "P6_3/mmc", "cell": {"a": 2.979, "c": 5.618}, "sites": [["Cd", "2c", "1/3", "2/3", 0.25]]}}, "measured": ["Measured at an unlisted temperature: a = 2.979 Å and c = 5.618 Å (Wyckoff, Crystal Structures, volume 1, 1963; COD 9008490). The relaxed volume is 2.5% larger."], "notes_on_the_results": {"notes": ["Relaxed Cd: space group P6_3/mmc, 2 atoms in the primitive cell, 22.12 Å³ per atom, 8.44 g/cm³", "Neighbours: Cd has 12 Cd (6 at 2.96 and 6 at 3.38 Å) [anticuboctahedron].", "Formation energy: 0.000 eV per atom, from hcp Cd (space group P6_3/mmc).", "Magnetism: no moments. No lower state came from starting with parallel spins.", "Band gap (r²SCAN): none, so it is a metal. The density of states at the Fermi level, averaged over about 0.1 eV, is 0.23 per eV per atom."]}, "run_times": {"this_calculation": ["r²SCAN single point, 3 runs (2 atoms): from 3 s (256 k-points, spin-polarised) to 10 s (1,372 k-points, spin-polarised, light settings) on 4 vCPUs, summing to 16 s.", "r²SCAN relaxation, 2 runs (2 atoms, 9 steps): 37 s (2,601 k-points) and 58 s (5,819 k-points) on 4 vCPUs (Intel Xeon).", "r²SCAN single point with band energies (2 atoms, 1,183 k-points, bands at 330 k-points): 3 s on 4 vCPUs (AMD EPYC).", "Together these used 7.6 vCPU-minutes."]}}